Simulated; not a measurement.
{"formula": "RbCl", "space_group": "Fm-3m", "property": "the optical frequencies, with the atoms that move in each", "method": {"name": "lattice dynamics at Γ, starting from the crystal as relaxed in PBEsol", "program": "our DFT code", "run_in": "PBEsol", "as_run": ["Our DFT code calculated the vibrations at Γ by perturbation theory in PBEsol, for the relaxed crystal."], "in_general": "The harmonic frequencies at the zone centre of the primitive cell are calculated in the ground state's own method and magnetic order, for a metal or an insulator. They leave out the longitudinal shift, anharmonicity and the rest of the zone, so they can't show that a crystal is stable. Against 15 or more crystals' measurements, r²SCAN's and HSE06's highest frequency was typically 2 or 3% off, more if soft. Our DFT code gives the force constants, or VASP the forces on displaced atoms, from which our own scripts take them. The scripts impose the crystal's symmetry and the acoustic sum rule, and find the modes."}, "notes": ["Our DFT code calculated the vibrations at Γ by perturbation theory in PBEsol, for the relaxed crystal."], "values": {"lowest_optical_vibration_at_Γ_in_cm⁻¹": 113, "highest_vibration_at_Γ_without_the_longitudinal_shift_in_cm⁻¹": 113}, "structure": {"cell": {"a": 6.543}, "sites": [["Rb", "4a", 0, 0, 0], ["Cl", "4b", 0.5, 0.5, 0.5]], "relaxed_in": "PBEsol", "starting_structure": "a measured one from the Crystallography Open Database"}, "notes_on_the_results": {"notes": ["Optical vibrations at Γ in cm⁻¹: 113 (×3). Its kinetic energy is 71% Cl and 29% Rb. In a polar crystal these are the transverse frequencies.", "Each element's frequency in cm⁻¹, if one of its atoms moved in every primitive cell, all in step, with the other atoms held, as a root mean square over sites and directions: Rb 61 and Cl 95. The root mean square of all the frequencies at Γ, with the three acoustic ones as zero, is 80 cm⁻¹."]}, "run_times": {"this_calculation": ["Our DFT code, PBEsol DFPT Γ-point phonons with their ground state (2 atoms, 5×5×5 k-mesh): 2 s on 4 vCPUs (Intel Xeon)."]}}